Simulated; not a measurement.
{"formula": "KYPaS4", "space_group": "Imma", "property": "band gap", "method": {"name": "HSE06, without phonons or spin–orbit coupling", "program": "dft", "known_error": "We have no test on such magnets, and in our tests on four magnetic dioxides of actinides HSE06 missed the measured gap by 0.3 eV on average."}, "notes": ["HSE06 with spin–orbit coupling isn't set up here for magnets.", "Spin–orbit coupling, which is left out, splits a partly filled f shell, and may change this gap markedly.", "The remaining notes are on the crystal's structure and ground state.", "Few compounds of Pa have been made, so a missing competing phase is likelier than usual.", "A partly filled 5f shell has several states in r²SCAN, and a calculation can end in one that is up to 0.1 eV per atom above the lowest, with another gap and another ranking of the magnetic orders.", "r²SCAN puts the filled 5f levels of protactinium too high and the empty ones too low, so the real gap may be much wider than r²SCAN's.", "The ground state's two gaps alone don't show whether spin–orbit coupling has inverted the bands.", "r²SCAN+rVV10 can choose the wrong magnetic order, or give one to a crystal that really has none."], "caution": "The crystal's structure or ground state is in some doubt; see the notes after the results.", "values": {"band_gap_eV": 1.87, "gap_type": "direct", "valence_top_at": "Γ", "conduction_bottom_at": "Γ", "least_direct_gap_eV": 1.87, "band_gap_with_spin_orbit_eV": null}, "structure": {"cell": {"a": 8.277, "b": 8.529, "c": 11.692}, "sites": [["K", "4e", 0, 0.25, 0.6339], ["Y", "4c", 0.25, 0.25, 0.25], ["Pa", "4a", 0, 0, 0], ["S", "8h", 0, 0.0391, 0.2317], ["S", "8i", 0.2124, 0.25, 0.0142]], "relaxed_in": "r²SCAN+rVV10", "starting_structure": "a calculated one from the Alexandria database"}, "ground_state": {"method": "r²SCAN+rVV10", "program": "dft", "energy_above_hull_meV_per_atom": 111, "band_gap_eV": 0.51, "band_gap_with_spin_orbit_eV": 0.35, "magnetic_order": "ferromagnetic", "kind_of_order_is_decided_in_this_method": false}, "notes_on_the_results": {"notes": ["Both edges belong to the majority spin.", "The remaining notes are on the crystal's structure and ground state.", "The ground state's moments on protactinium are the spins alone, without the orbital moments that spin–orbit coupling brings. The real moments on protactinium, and their order, may be quite different, or they may vanish.", "The magnetic order is undecided, since the lowest states are too close to rank with confidence.", "The gap depends on the order: in r²SCAN+rVV10 and on the same k-points, another state, with opposed spins and no net moment, has a gap that is 0.09 eV wider."]}, "run_times": {"this_property": ["HSE06 single point with band energies, with its SCF unconverged, 2 runs (14 atoms, 16 k-points, bands at 3 k-points, spin-polarised): 48 s to 1.8 min each on 16 vCPUs (Intel Xeon).", "PBEsol+U single point, 2 runs (14 atoms, 2×2×2 k-mesh, spin-polarised): 22 s to 4.0 min each on 4 vCPUs (Intel Xeon).", "PBEsol+U search for the lowest filling of the orbitals (14 atoms, 2×2×2 k-mesh, spin-polarised, light settings): 43 s on 4 vCPUs (Intel Xeon).", "HSE06 single point with band energies (14 atoms, 16 k-points, bands at 3 k-points, spin-polarised): 3.9 min on 16 vCPUs (Intel Xeon).", "Together these used 2.1 vCPU-hours."]}}